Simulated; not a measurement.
{"formula": "Sr2Pt4In3Ge", "space_group": "P-4m2", "property": "orbital make-up of the electronic states", "method": {"name": "r²SCAN, with Löwdin's projections of the states", "program": "our DFT code", "known_error": "In our tests on 61 crystals, our DFT code and VASP agreed within 0.05 eV on a centre and 1 point on a share nine times in ten, but another choice of orbitals often changes a share by 10 to 60% of itself, and typically moves a centre by 0.1 eV, or by 0.3 for an early metal's d and 0.7 for a metal's p."}, "notes": ["Our DFT code projects the states on free atoms' orbitals, made orthogonal by Löwdin's method, and our own script averages over energy, so counts and shares are approximate.", "A shell's centre is the mean energy of the middle 80% of its filled states, over all its element's atoms, and its marks are the means around their 10% and 90% points. Its count includes its share of the bonds, so a formally empty shell has one too.", "Energies are from the Fermi level, and states are counted down to −12 eV, or −17 for In 5s, In 5p, Ge 4s and Ge 4p. A shell may have gaps between its marks, so its centre is a mean and needn't be a level. Weight in a distant band can pull a mark far out, and the centre too.", "Densities of states are of both spins, and are converged to about 5%, except beside narrow peaks and in dips. Those at the Fermi level are averaged over about 0.1 eV, so beside a steep edge they take in its tail.", "The rest of the states lies in shells that aren't named, such as most elements' outer s, or in no orbital, as between the atoms. Most metals' empty p shells aren't projected on, so their neighbours' counts and shares take in part of that weight.", "The empty d shell of Sr is projected on for the shares, and not for the counts.", "The d shell of Sr is wide enough to take in part of the neighbours' states, so its weight at the Fermi level can be too high.", "These states are calculated without spin–orbit coupling, which would split In 5p and Pt 5d."], "structure": {"cell": {"a": 4.715, "c": 10.177}, "sites": [["Sr", "2g", 0, 0.5, 0.2431], ["Pt", "1a", 0, 0, 0], ["Pt", "1b", 0.5, 0.5, 0], ["Pt", "2g", 0, 0.5, 0.6132], ["In", "1c", 0.5, 0.5, 0.5], ["In", "2g", 0, 0.5, 0.8739], ["Ge", "1d", 0, 0, 0.5]], "relaxed_in": "r²SCAN", "starting_structure": "a calculated one from the Alexandria database"}, "values": {"filled_shells": {"Pt 5d": {"electrons_per_atom": 9.2, "centre_eV": -3.17, "lower_mark_eV": -4.6, "upper_mark_eV": -1.9}, "In 5s": {"electrons_per_atom": 1.3, "centre_eV": -5.93, "lower_mark_eV": -7.9, "upper_mark_eV": -1.3}, "In 5p": {"electrons_per_atom": 2.2, "centre_eV": -3.11, "lower_mark_eV": -6.0, "upper_mark_eV": -0.4}, "Ge 4s": {"electrons_per_atom": 1.6, "centre_eV": -8.57, "lower_mark_eV": -10.1, "upper_mark_eV": -2.7}, "Ge 4p": {"electrons_per_atom": 2.9, "centre_eV": -3.14, "lower_mark_eV": -6.1, "upper_mark_eV": -0.4}}, "states_at_the_fermi_level_per_eV_per_atom": 0.42, "mean_states_per_eV_per_atom_in_ranges_from_the_fermi_level": {"−1.5 to 0 eV": 0.41, "−0.3 to 0 eV": 0.47, "0 to 0.3 eV": 0.39, "0 to 1.5 eV": 0.42}, "shares_at_the_fermi_level_percent": {"In 5p": 28, "Pt 5d": 25, "Sr 4d": 17, "Ge 4p": 13, "In 5s": 6, "Ge 4s": 1, "the rest": 10}, "states_at_the_fermi_level_per_eV_per_atom_of_its_element": {"Sr 4d": 0.35, "Pt 5d": 0.26, "In 5s": 0.089, "In 5p": 0.39, "Ge 4s": 0.033, "Ge 4p": 0.55}}, "ground_state": {"method": "r²SCAN", "program": "our DFT code", "energy_above_hull_meV_per_atom": 67, "magnetic_order": "none"}, "notes_on_the_results": {"notes": ["Within 1.5 eV of the Fermi level the density of states, per eV and atom and averaged over about 0.1 eV, is highest (0.53) at −0.70 eV. Within 1.5 eV of the Fermi level it is lowest (0.24) at −1.05 eV."]}, "run_times": {"this_property": ["Our DFT code, r²SCAN single point with density of states, 2 runs (10 atoms, 256 k-points, 1,372-point k-mesh for the density of states): 35 to 37 s each on 16 vCPUs (AMD EPYC).", "Of these, the runs added for the analysis of the shells (methods run: r²SCAN) used 9.9 vCPU-minutes.", "Of these, the runs added for the analysis of the Fermi level (methods run: r²SCAN) used 9.3 vCPU-minutes.", "A calculation may also rest on runs that weren't added for it."]}}